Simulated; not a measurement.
{"property": "segregation of a dopant, solute or vacancy to a planar fault", "host": "Ag", "host_structure": "fcc", "fault": "coherent twin boundary on (1 1 1)", "guest": "Rh on a site of Ag", "series": ["Guests on sites of Ag at the coherent twin boundary on (1 1 1) in fcc Ag"], "definition": "A segregation energy is that of the cell with the guest at a site, less that with it at the reference, 7.1 Å from the fault's middle. A negative one means that the fault binds the guest.", "method": "r²SCAN, with plane waves and PAW, in a fixed periodic cell of 168 sites, in which the faults lie 17 Å apart and the guest 10.1 Å from its images. The learned potential PET-MAD, which knows no charge, relaxed 12 starts, with the guest or its neighbours pushed off each site. r²SCAN relaxed every atom, from each ideal site, keeping each start's symmetry. The plane waves faded out smoothly about a cutoff of 450 eV, with Gaussian smearing of 0.2 eV, and energies are taken to zero width. It was relaxed on 4×4×1 k-points, and its energy is on 6×6×2. The DFT code's search for lower electronic states ran on each final structure, on the coarser mesh, and included magnetic ones. PBEsol and RPBE repeated the main sites as single points on r²SCAN's structures, at 360 and 360 eV. The structures were scaled by 0.988 for PBEsol and 1.026 for RPBE, which brings the pure host to that functional's own volume. There is no spin–orbit coupling, and no vibration or temperature. Neighbours are listed out to 3.54 Å, or to 1.22 times the nearest one's distance if that is more.", "known_errors": "No segregation energy has been checked directly. The changes that they imply in an intrinsic fault's energy missed their check against four measured alloys of Cu and Ag, with 5 to 10% of solute: all fell, as measured, but the median error was 75% (8 mJ/m²), and the three of Cu fell too far. Wider or longer cells, or denser k-meshes, moved the energies of ten substitutional solutes in nonmagnetic elemental metals by 0.005 eV (5%) on average, and at most by 0.02. Larger cells weren't tried in compounds. A search with three times the starts and no symmetry changed one of 13 cases drawn at random, none of them an interstitial, by over 0.01 eV. That was Ni in TiN, by 0.06, which can leave its site in several directions. A metal's expansion is an estimate, corrected by the finer mesh's stress and a guessed stiffness, and can differ by 0.05 Å from its relaxed structure's.", "segregation_energy_on_the_site_nearest_the_fault's_middle_eV": {"r2SCAN": 0.027, "PBEsol": 0.04, "RPBE": 0.021}, "agreement": "The methods agree on the sign. They span 0.019, or 65% of their mean size.", "lowest_site_near_the_fault": {"height_ang": -2.37, "segregation_energy_eV": {"r2SCAN": 0.016, "PBEsol": 0.021, "RPBE": 0.013}}, "sites": [{"height_ang": 0.0, "segregation_energy_eV": {"r2SCAN": 0.027, "PBEsol": 0.04, "RPBE": 0.021}, "r2SCAN": {"without_the_guest": {"stacking": "hexagonal", "neighbours_ang": "12 Ag at 2.905", "bader_charge_e": 0.0}, "neighbours_ang": "12 Ag at 2.870", "move_off_the_site_ang": 0.0, "bader_charge_e": -0.24, "segregation_on_the_coarser_mesh_eV": 0.012}}, {"height_ang": -2.37, "segregation_energy_eV": {"r2SCAN": 0.016, "PBEsol": 0.021, "RPBE": 0.013}, "r2SCAN": {"without_the_guest": {"stacking": "cubic", "neighbours_ang": "12 Ag at 2.904", "bader_charge_e": 0.0}, "neighbours_ang": "3 Ag at 2.863, 9 Ag at 2.870", "move_off_the_site_ang": 0.0, "bader_charge_e": -0.24, "segregation_on_the_coarser_mesh_eV": 0.012}}, {"height_ang": -4.75, "segregation_energy_eV": {"r2SCAN": 0.001}, "r2SCAN": {"without_the_guest": {"stacking": "cubic", "neighbours_ang": "12 Ag at 2.903", "bader_charge_e": 0.0}, "neighbours_ang": "6 Ag at 2.866, 6 Ag at 2.870", "move_off_the_site_ang": 0.0, "bader_charge_e": -0.24, "segregation_on_the_coarser_mesh_eV": 0.001}}, {"height_ang": -7.12, "role": "the reference", "stands_at_eV": 0.0, "r2SCAN": {"without_the_guest": {"stacking": "cubic", "neighbours_ang": "12 Ag at 2.903", "bader_charge_e": 0.0}, "neighbours_ang": "6 Ag at 2.866, 6 Ag at 2.870", "move_off_the_site_ang": 0.0, "bader_charge_e": -0.24}}], "change_in_the_fault's_energy_for_each_percent_of_those_sites_mJ_per_m2": {"about": "It's an estimate for dilute guests spread at random, with no segregation. One part sums the energies on the 3 atomic planes of Ag nearest the fault, and is uncertain by about 0.3, from the reference alone. The other is from the clean fault's energies in the DFT code under biaxial strains of ±2%, as each per cent changes the lattice by −0.09%, taken as alike along all axes.", "r2SCAN": 1.2, "its_parts": {"from_the_sites": 1.3, "from_the_lattice": -0.1}}, "relaxation_volume_at_the_reference_from_the_cell's_pressure_r2SCAN_ang3": -4.7, "clean_fault_r2SCAN": {"energy_mJ_per_m2": 9.2, "expansion_along_the_normal_ang": 0.01, "volume_for_each_site_ang3": 17.31}, "perfect_crystal_r2SCAN": {"space_group": "Fm-3m (225)", "unstrained_cell_to_which_the_indices_refer": {"a_ang": 4.105, "b_ang": 4.105, "c_ang": 4.105, "alpha": 90.0, "beta": 90.0, "gamma": 90.0}, "bulk_modulus_at_fixed_shape_and_sites_GPa": 103}, "structures_r2SCAN": {"about": "The atoms are those nearest the guest, in Å from it, with z along the fault's normal.", "cell_ang": [[8.708, -5.028, 0.0], [0.0, 10.055, 0.0], [0.0, 0.0, 33.204]], "at_a_height_of_0.0_ang": ["Rh 0.000 0.000 0.000", "Ag 1.434 0.828 -2.344", "Ag 1.434 0.828 2.344", "Ag 1.434 2.486 0.000", "Ag 2.870 -0.001 0.000", "Ag 0.000 -1.656 -2.344", "Ag -1.436 -2.485 0.000", "Ag 0.000 -1.656 2.344", "Ag 1.436 -2.485 0.000", "Ag -1.434 0.828 -2.344", "Ag -2.870 -0.001 0.000", "Ag -1.434 0.828 2.344", "Ag -1.434 2.486 0.000", "Ag -2.909 -1.679 -2.372", "Ag -2.909 -1.679 2.372", "Ag 2.909 -1.679 -2.372", "Ag 2.909 -1.679 2.372", "Ag 0.000 3.359 -2.372", "Ag 0.000 3.359 2.372", "Ag -1.452 -0.838 -4.731", "Ag -1.452 -0.838 4.731", "Ag 1.452 -0.838 -4.731", "Ag 1.452 -0.838 4.731", "Ag 0.000 1.676 -4.731", "Ag 0.000 1.676 4.731", "Ag 2.897 3.349 -2.366", "Ag 2.897 3.349 2.366", "Ag 4.349 0.834 -2.366", "Ag 4.349 0.834 2.366", "Ag -1.452 -4.184 -2.366"], "at_the_reference": ["Rh 0.000 0.000 0.000", "Ag -1.434 -0.828 2.338", "Ag 1.434 -0.828 2.338", "Ag 0.000 1.656 2.338", "Ag 1.434 0.828 -2.338", "Ag 0.000 -1.656 -2.338", "Ag -1.434 0.828 -2.338", "Ag 1.435 2.485 0.000", "Ag 2.870 0.000 0.000", "Ag -1.435 -2.485 0.000", "Ag 1.435 -2.485 0.000", "Ag -2.870 0.000 0.000", "Ag -1.435 2.485 0.000", "Ag 2.910 1.680 2.368", "Ag -2.911 -1.680 -2.368", "Ag 0.000 -3.361 2.368", "Ag 2.911 -1.680 -2.368", "Ag -2.910 1.680 2.368", "Ag 0.000 3.361 -2.368", "Ag 1.452 0.838 4.726", "Ag -1.452 -0.838 -4.726", "Ag 0.000 -1.676 4.726", "Ag 1.452 -0.838 -4.726", "Ag -1.452 0.838 4.726", "Ag 0.000 1.676 -4.726", "Ag -4.349 -0.833 2.362", "Ag 2.896 3.350 -2.362", "Ag -2.896 -3.350 2.362", "Ag 4.349 0.833 -2.362", "Ag -1.453 -4.183 -2.362"]}, "run_times": ["r²SCAN relaxation of the perfect crystal, in the DFT code (1 atoms): 11 s on 8 vCPUs (AMD EPYC).", "r²SCAN relaxation of a fault, with single points of it and of the perfect crystal, in the DFT code (14 atoms): 282 s on 16 vCPUs (AMD EPYC).", "a search of a guest's sites and forms on the learned potential PET-MAD (168 atoms): 44 s on 16 vCPUs (AMD EPYC).", "r²SCAN runs of the wide cell without a guest, in the DFT code, 2 runs (168 atoms): 129 to 309 s each on 16 vCPUs (AMD EPYC, AMD EPYC 9755).", "r²SCAN relaxation and single point of a guest at one site, in the DFT code, 4 runs (168 atoms): 1,768 to 5,453 s each on 16 vCPUs (AMD EPYC, AMD EPYC 9755, Intel Xeon).", "PBEsol search for the perfect crystal's volume, in the DFT code (1 atoms): 5 s on 8 vCPUs (AMD EPYC).", "PBEsol single points on r²SCAN's structures, in the DFT code, 3 runs (168 atoms): 660 to 907 s each on 16 vCPUs (Intel Xeon, Intel Xeon 6975P-C).", "RPBE search for the perfect crystal's volume, in the DFT code (1 atoms): 6 s on 8 vCPUs (AMD EPYC).", "RPBE single points on r²SCAN's structures, in the DFT code, 3 runs (168 atoms): 688 to 1,685 s each on 16 vCPUs (AMD EPYC 9755, Intel Xeon)."]}